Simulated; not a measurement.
{"formula": "YMgRhSi2", "space_group": "C2/m", "property": "plasma frequency and Fermi velocity", "method": {"name": "r²SCAN", "program": "The DFT code and BoltzTraP2 26.3.1", "known_error": "In our tests on 28 metals, its plasma frequencies missed the measured ones by 13% in the median and were mostly too high, most of all in the magnets Fe and FeSn, at 1.7 and 2.6 times the measured."}, "notes": ["BoltzTraP2 interpolated the bands from 908 irreducible k-points. The sums over the Fermi surface are at 300 K, without spin–orbit coupling. The plasma frequency is Drude's, unscreened. All electrons are taken to have one mean free path λ, which isn't calculated. Correlations that make electrons heavier are left out."], "values": {"plasma_frequency_eV": 3.0, "rms_fermi_velocity_1e5_m_per_s": 3.83, "resistivity_times_mean_free_path_1e-16_ohm_m2": 24.6, "lowest_plasma_frequency_eV": 1.83, "highest_plasma_frequency_eV": 3.47, "resistivity_times_mean_free_path_along_best_axis_1e-16_ohm_m2": 17.7, "resistivity_times_mean_free_path_along_worst_axis_1e-16_ohm_m2": 49.2}, "structure": {"cell": {"a": 10.461, "b": 4.174, "c": 9.887, "beta": 121.48}, "sites": [["Y", "4i", 0.0186, 0, 0.1916], ["Mg", "4i", 0.1753, 0, 0.6072], ["Rh", "4i", 0.2734, 0, 0.1246], ["Si", "4i", 0.3584, 0, 0.9372], ["Si", "4i", 0.4914, 0, 0.6165]], "relaxed_in": "r²SCAN", "starting_structure": "a calculated one from the Open Quantum Materials Database"}, "ground_state": {"method": "r²SCAN", "program": "dft", "energy_above_hull_meV_per_atom": 107, "magnetic_order": "none"}, "notes_on_the_results": {"notes": ["The plasma frequency is 3.47 eV along b, 3.41 at 12° from a and 1.83 at 12° from the normal to the ab plane, with a root mean square of 3.00. On their own k-mesh, these sums have 0.43 states per eV and atom at the Fermi level.", "The resistivity times λ is 17.7 × 10⁻¹⁶ Ω m² along b, 22.2 at 11° from a and 49.2 at 11° from the normal to the ab plane, with a harmonic mean of 24.6."]}, "run_times": {"this_property": ["r²SCAN single point with band energies, 5 runs (10 atoms, 288 k-points): from 11 s (bands at 357 k-points) to 22 s (bands at 908 k-points) on 16 vCPUs (Intel Xeon), summing to 83 s.", "BoltzTraP2, band interpolation and Boltzmann transport, 3 runs (10 atoms, 5 bands): from 5 s (128 irreducible k-points) to 9 s (908 irreducible k-points) on 4 vCPUs (AMD EPYC), summing to 21 s.", "Together these used 24 vCPU-minutes."]}}